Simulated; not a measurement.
{"formula": "Cu6Zn8Ge", "space_group": "R-3", "property": "relaxed structure and formation energy", "method": {"name": "r²SCAN", "program": "dft", "known_error": "On alloys and other crystals with few anions or none in our tests, it missed measured formation enthalpies by 0.05 eV per atom and volumes by 1.5% on average. Its competing phases and elements may have used any of our builds. Put on one zero, their energies agreed within 0.13 meV per atom in nine of ten, but about one magnetic run in fifty ended in another state."}, "notes": ["A learned potential took the relaxation's first steps, and DFT finished it. No distortion of lower symmetry was looked for, except any that an order of spins or orbitals brings, so the crystal may be unstable against one.", "The hull is built from a list of measured and predicted phases of these elements, in the same method. Most of those were relaxed by a learned potential and then loosely by DFT, which in a few left the potential's cell as it was.", "In our tests the cohesive energies of 22 transition metals missed by 0.4 eV per atom on average, and a compound carries its elements' errors in proportion.", "The states at the Fermi level are averaged over about 0.1 eV.", "A label such as Zn1 counts that element's sites, in the structure's order.", "The formation energy is relative to fcc Cu, hcp Zn and diamond Ge.", "Our list of phases has no other structure of this formula, so none was compared."], "structure": {"cell": {"a": 7.024, "c": 14.958}, "sites": [["Cu", "18f", 0.002, 0.3341, 0.621], ["Zn", "6c", 0, 0, 0.331], ["Zn", "18f", 0.0027, 0.659, 0.8774], ["Ge", "3a", 0, 0, 0]], "relaxed_in": "r²SCAN", "before_relaxation": {"source": "a calculated one from the Alexandria database", "space_group": "R-3", "cell": {"a": 7.112, "c": 15.272}, "sites": [["Cu", "18f", 0.0007, 0.3356, 0.6212], ["Zn", "6c", 0, 0, 0.3362], ["Zn", "18f", 0.003, 0.658, 0.8772], ["Ge", "3a", 0, 0, 0]]}}, "values": {"formation_energy_eV_per_atom": -0.033, "energy_above_hull_meV_per_atom": 79, "cohesive_energy_eV_per_atom": 2.63, "band_gap_eV": 0.0, "states_at_fermi_level_per_eV_per_atom": 0.26, "unenhanced_sommerfeld_coefficient_mJ_per_K2_per_mol_of_atoms": 0.61, "density_g_per_cm3": 7.62, "volume_Å3_per_atom": 14.2, "magnetic_order": "none", "dimensions_of_bonding": 3, "is_polar": false, "nearest_neighbours_Å": {"Cu–Ge": 2.43, "Cu–Zn": 2.44}, "neighbours": {"Cu": "1 Ge at 2.43 Å, 7 Zn at 2.44 to 2.64 Å and 3 Cu (2 at 2.70 and 1 at 2.73 Å)", "Zn1": "6 Cu (3 at 2.44 and 3 at 2.45 Å) and 6 Zn (3 at 2.92 and 3 at 2.98 Å)", "Zn2": "5 Cu at 2.47 to 2.64 Å, 5 Zn at 2.67 to 2.98 Å and 1 Ge at 3.02 Å", "Ge": "6 Cu at 2.43 Å and 6 Zn at 3.02 Å"}, "lowest_mixture_of_other_formulas": [{"formula": "Cu5Zn8", "space_group": "I-43m", "share_of_atoms": 0.821, "formation_energy_eV_per_atom": -0.126, "structure_is_from": "the Materials Project"}, {"formula": "Cu3Zn", "space_group": "Pm-3m", "share_of_atoms": 0.112, "formation_energy_eV_per_atom": -0.076, "structure_is_by_analogy": true}, {"formula": "Ge", "share_of_atoms": 0.067}], "energy_above_that_mixture_meV_per_atom": 79}, "notes_on_the_results": {"notes": ["No lower state came from starting with parallel spins."]}, "run_times": {"relaxation_and_ground_state": ["The learned potential PET-MAD, first guess at the structure, which DFT may not use (15 atoms): 14 s on 4 vCPUs (Intel Xeon).", "r²SCAN single point, 2 runs (15 atoms): 17 s (50 k-points, spin-polarised) and 17 s (162 k-points, light settings) on 4 vCPUs (Intel Xeon).", "r²SCAN single point, 3 runs (15 atoms): from 10 s (162 k-points, spin-polarised, light settings) to 20 s (484 k-points) on 16 vCPUs (Intel Xeon), summing to 43 s.", "r²SCAN relaxation, 2 runs (15 atoms): 22 s (162 k-points, 6 steps) and 48 s (484 k-points, 5 steps) on 16 vCPUs (Intel Xeon).", "r²SCAN single point with band energies (15 atoms, 6×6×6 k-mesh, bands at 172 k-points): 17 s on 16 vCPUs (Intel Xeon).", "Together these used 38 vCPU-minutes."]}}